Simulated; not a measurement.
{"formula": "Sr3Cu4Zn7", "space_group": "C2/m", "property": "electric field gradients and quadrupole couplings", "method": {"name": "r²SCAN", "program": "dft", "known_error": "In our tests on 74 crystals, 83 quadrupole couplings of various elements lay typically 10% from the measured ones, and within 25% four times in five, though small ones can be far off."}, "notes": ["The gradients are for atoms at rest. Vzz is the tensor's principal value of largest size. A coupling is the size of eQVzz/h, for the isotope's tabulated quadrupole moment Q (Stone, IAEA, INDC(NDS)-0833, 2021). A site's number counts its element's sites in the structure's order."], "caution": "Some of these results are doubtful; see the notes after them.", "structure": {"cell": {"a": 15.881, "b": 4.279, "c": 10.346, "beta": 128.21}, "sites": [["Sr", "2a", 0, 0, 0], ["Sr", "4i", 0.3009, 0, 0.3055], ["Cu", "4i", 0.105, 0, 0.815], ["Cu", "4i", 0.3042, 0, 0.5973], ["Zn", "2c", 0, 0, 0.5], ["Zn", "4i", 0.1074, 0, 0.3883], ["Zn", "4i", 0.3064, 0, 1.0064], ["Zn", "4i", 0.4993, 0, 0.2641]], "relaxed_in": "r²SCAN", "starting_structure": "a calculated one from the Alexandria database"}, "values": {"sites": {"Sr1": {"Vzz_1e21_V_per_m2": -8.69, "asymmetry": 0.53, "isotope": "87Sr", "quadrupole_coupling_size_MHz": 64.1, "highest_NQR_line_MHz": 10.4}, "Sr2": {"Vzz_1e21_V_per_m2": 7.54, "asymmetry": 0.06, "isotope": "87Sr", "quadrupole_coupling_size_MHz": 55.6, "highest_NQR_line_MHz": 9.27}, "Cu1": {"Vzz_1e21_V_per_m2": 3.37, "asymmetry": 0.28, "Vzz_axis": "at 83° to its shortest bond (to Zn)", "isotope": "63Cu", "quadrupole_coupling_size_MHz": 17.9, "highest_NQR_line_MHz": 9.08}, "Cu2": {"Vzz_1e21_V_per_m2": 5.53, "asymmetry": 0.1, "Vzz_axis": "along c", "isotope": "63Cu", "quadrupole_coupling_size_MHz": 29.4, "highest_NQR_line_MHz": 14.7}, "Zn1": {"Vzz_1e21_V_per_m2": 5.06, "asymmetry": 0.83, "isotope": "67Zn", "quadrupole_coupling_size_MHz": 14.9, "highest_NQR_line_MHz": 4.06}, "Zn2": {"Vzz_1e21_V_per_m2": 5.38, "asymmetry": 0.04, "isotope": "67Zn", "quadrupole_coupling_size_MHz": 15.9, "highest_NQR_line_MHz": 4.76}, "Zn3": {"Vzz_1e21_V_per_m2": 6.81, "asymmetry": 0.49, "isotope": "67Zn", "quadrupole_coupling_size_MHz": 20.1, "highest_NQR_line_MHz": 5.78}, "Zn4": {"Vzz_1e21_V_per_m2": 7.84, "asymmetry": 0.05, "isotope": "67Zn", "quadrupole_coupling_size_MHz": 23.1, "highest_NQR_line_MHz": 6.94}}}, "ground_state": {"method": "r²SCAN", "program": "dft", "energy_above_hull_meV_per_atom": 49, "magnetic_order": "none"}, "notes_on_the_results": {"notes": ["By Löwdin's projections, Cu1's d orbitals hold 9.80 electrons, and dxy + dx²−y² − (dxz + dyz)/2 − dz² is −0.01, with z along the axis of Vzz; Cu2's d orbitals hold 9.80 electrons, and dxy + dx²−y² − (dxz + dyz)/2 − dz² is −0.02, with z along the axis of Vzz. These counts move charge from anions to cations, so they compare only between sites with like neighbours, and to about 0.03 electron. A positive imbalance makes Vzz more positive, but uneven p orbitals, which aren't counted, often outweigh it.", "At Sr1, Sr2, Zn1, Zn2, Zn3 and Zn4, a coarser mesh of k-points may change the gradient by up to a quarter, or by 0.04 × 10²¹ V/m² where it is small.", "Where the asymmetry is near 1, Vzz's sign and axis say little.", "The remaining notes are on the crystal's structure and ground state.", "The crystal's relaxation moved far from the starting structure."]}, "run_times": {"this_property": ["r²SCAN single point with electric field gradients, 2 runs (14 atoms): 27 s (675 k-points) and 30 s (375 k-points) on 16 vCPUs.", "r²SCAN single point (14 atoms, 375 k-points): 72 s on 16 vCPUs (Intel Xeon).", "Together these used 34 vCPU-minutes."]}}